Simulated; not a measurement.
{"series": "Capture at the (+2/+1) level of Zr_Ga in β-Ga₂O₃, alone and with a neighbouring defect", "what_changes": "the neighbour", "about": "These values are gathered from the members' own records, and the series may have further members that aren't given here. A pair of members is compared in the methods that have both. The methods disagree on it if two put it in opposite orders, each by more than any stated margin, and it's otherwise too close to tell if one is within that margin. Signs are counted likewise. A percentage is null where the mean size is within the margin. Agreement between methods doesn't show that they're right.", "quantities": [{"quantity": "the level above the valence band, in eV", "methods_and_checks": ["DFT, in supercells of 120 to 224 sites, with the screened hybrid HSE06, r²SCAN with 1/ε∞ of exact exchange (DD-r²SCAN), the middle-range hybrid HISS and plain r²SCAN. Each has its own band edges and its own curves, along the line between the two charges' minima. A small v is a vacancy. HSE06's levels passed their lab check, missing 55 measured ones, mostly in Si, Ge and GaN, by 0.13 eV on average (10% of the gap), while HISS's and r²SCAN's failed it. HSE06's differences within a host missed by 0.14 eV, nearly their own mean size, its only three in oxides were about 0.4 eV too shallow, and no gate oxide or silicon nitride was checked."], "members": [{"member": "Zr_Ga–v_Ga", "note": "It lies on site 1 of Ga's 2 kinds (4 O at a mean 1.84 Å in the crystal) and site 1 of Ga's 2 kinds (4 O at a mean 1.84 Å in the crystal). +1 is never the stable charge. Its own record has further notes. Its +2 is a form that was reached from a neighbouring charge, 0.45 eV (11% of the gap) under the search's, and other members may have such a form uncounted. The search for starts, in HSE06 or r²SCAN, met a state well under its own lowest Zr_Ga–v_Ga(+2), at this charge or another, in which the host had rearranged further or another defect had formed. That state wasn't taken as a start.", "HSE06": 1.22, "DD-r²SCAN": 1.96, "HISS": 1.8, "r²SCAN": 0.33}, {"member": "N_O–Zr_Ga", "note": "It lies on site 2 of Ga's 2 kinds (6 O at a mean 2.00 Å in the crystal) and site 3 of O's 3 kinds (3 Ga at a mean 1.87 Å in the crystal). Its own record has further notes.", "HSE06": 1.39, "DD-r²SCAN": 1.77, "HISS": 1.85, "r²SCAN": 0.34}, {"member": "S_O–Zr_Ga", "note": "It lies on site 1 of O's 3 kinds (3 Ga at a mean 1.91 Å in the crystal) and site 2 of Ga's 2 kinds (6 O at a mean 2.00 Å in the crystal). +2 is never the stable charge. Its own record has further notes.", "HSE06": 0.77, "DD-r²SCAN": 1.4, "HISS": 1.24, "r²SCAN": 0.06}, {"member": "Ti_Ga–Zr_Ga", "note": "It lies on site 2 of Ga's 2 kinds (6 O at a mean 2.00 Å in the crystal) and site 2 of Ga's 2 kinds (6 O at a mean 2.00 Å in the crystal). Its own record has further notes.", "HSE06": 3.17, "DD-r²SCAN": 3.65, "HISS": 3.39, "r²SCAN": 2.63}], "agreement": {"margin": 0.03, "all methods": {"on_each_member's_sign": {"agree": 4, "disagree": 0}, "on_each_pair's_order": {"agree": 5, "disagree": 1}}, "DD-r²SCAN against HSE06": {"on_each_member's_sign": {"agree": 4, "disagree": 0}, "on_each_pair's_order": {"agree": 5, "disagree": 1}, "mean_difference": 0.557, "mean_absolute_difference_as_percent_of_the_mean_size": 34.0, "mean_absolute_difference_in_changes_between_members_as_percent_of_their_mean_size": 16.7}, "HISS against HSE06": {"on_each_member's_sign": {"agree": 4, "disagree": 0}, "on_each_pair's_order": {"agree": 6, "disagree": 0}, "mean_difference": 0.433, "mean_absolute_difference_as_percent_of_the_mean_size": 26.4, "mean_absolute_difference_in_changes_between_members_as_percent_of_their_mean_size": 14.8}, "r²SCAN against HSE06": {"on_each_member's_sign": {"agree": 4, "disagree": 0}, "on_each_pair's_order": {"agree": 5, "disagree": 0, "too_close_to_tell": 1}, "mean_difference": -0.797, "mean_absolute_difference_as_percent_of_the_mean_size": 48.7, "mean_absolute_difference_in_changes_between_members_as_percent_of_their_mean_size": 23.2}}}, {"quantity": "the mean of the two charges' relaxation energies, in eV", "methods_and_checks": ["DFT, in supercells of 120 to 224 sites, with the screened hybrid HSE06, r²SCAN with 1/ε∞ of exact exchange (DD-r²SCAN), the middle-range hybrid HISS and plain r²SCAN. Each has its own band edges and its own curves, along the line between the two charges' minima. A small v is a vacancy. These missed their lab check: 20 in HSE06, mostly in GaN, were too large by 0.17 eV on average (53% of their mean), as an offset and not a factor, though changes within a host were good to 28%."], "members": [{"member": "Zr_Ga–v_Ga", "note": "It lies on site 1 of Ga's 2 kinds (4 O at a mean 1.84 Å in the crystal) and site 1 of Ga's 2 kinds (4 O at a mean 1.84 Å in the crystal). +1 is never the stable charge. Its own record has further notes. Its +2 is a form that was reached from a neighbouring charge, 0.45 eV (11% of the gap) under the search's, and other members may have such a form uncounted. r²SCAN's rests on an extended curve.", "HSE06": 1.99, "DD-r²SCAN": 2.15, "HISS": 2.23, "r²SCAN": 1.67}, {"member": "N_O–Zr_Ga", "note": "It lies on site 2 of Ga's 2 kinds (6 O at a mean 2.00 Å in the crystal) and site 3 of O's 3 kinds (3 Ga at a mean 1.87 Å in the crystal). Its own record has further notes. HSE06's, DD-r²SCAN's, HISS's and r²SCAN's rest on an extended curve.", "HSE06": 3.12, "DD-r²SCAN": 3.36, "HISS": 3.65, "r²SCAN": 2.56}, {"member": "S_O–Zr_Ga", "note": "It lies on site 1 of O's 3 kinds (3 Ga at a mean 1.91 Å in the crystal) and site 2 of Ga's 2 kinds (6 O at a mean 2.00 Å in the crystal). +2 is never the stable charge. Its own record has further notes. r²SCAN's rests on an extended curve.", "HSE06": 1.17, "DD-r²SCAN": 1.27, "HISS": 1.3, "r²SCAN": 0.94}, {"member": "Ti_Ga–Zr_Ga", "note": "It lies on site 2 of Ga's 2 kinds (6 O at a mean 2.00 Å in the crystal) and site 2 of Ga's 2 kinds (6 O at a mean 2.00 Å in the crystal). Its own record has further notes. r²SCAN's rests on an extended curve.", "HSE06": 1.08, "HISS": 1.2, "r²SCAN": 0.89}]}, {"quantity": "the classical barrier to capturing an electron, in eV, where the level is in the gap and the curves give one under 2.5", "methods_and_checks": ["DFT, in supercells of 120 to 224 sites, with the screened hybrid HSE06, r²SCAN with 1/ε∞ of exact exchange (DD-r²SCAN), the middle-range hybrid HISS and plain r²SCAN. Each has its own band edges and its own curves, along the line between the two charges' minima. A small v is a vacancy. These missed their lab check: half of 16 in HSE06 were 0.12 to 2.3 eV where the measured activation energy is under 0.09, so a high one doesn't show that the real capture is slow."], "members": [{"member": "Zr_Ga–v_Ga", "note": "It lies on site 1 of Ga's 2 kinds (4 O at a mean 1.84 Å in the crystal) and site 1 of Ga's 2 kinds (4 O at a mean 1.84 Å in the crystal). +1 is never the stable charge. Its own record has further notes. Its +2 is a form that was reached from a neighbouring charge, 0.45 eV (11% of the gap) under the search's, and other members may have such a form uncounted. HSE06's, DD-r²SCAN's and r²SCAN's rest on an extended curve.", "HSE06": 0.04, "r²SCAN": 0.05}, {"member": "N_O–Zr_Ga", "note": "It lies on site 2 of Ga's 2 kinds (6 O at a mean 2.00 Å in the crystal) and site 3 of O's 3 kinds (3 Ga at a mean 1.87 Å in the crystal). Its own record has further notes. HSE06's, DD-r²SCAN's, HISS's and r²SCAN's rest on an extended curve.", "DD-r²SCAN": 0.02, "HISS": 0.08, "r²SCAN": 0.07}, {"member": "S_O–Zr_Ga", "note": "It lies on site 1 of O's 3 kinds (3 Ga at a mean 1.91 Å in the crystal) and site 2 of Ga's 2 kinds (6 O at a mean 2.00 Å in the crystal). +2 is never the stable charge. Its own record has further notes. DD-r²SCAN's and HISS's rest on an extended curve."}, {"member": "Ti_Ga–Zr_Ga", "note": "It lies on site 2 of Ga's 2 kinds (6 O at a mean 2.00 Å in the crystal) and site 2 of Ga's 2 kinds (6 O at a mean 2.00 Å in the crystal). Its own record has further notes. r²SCAN's rests on an extended curve.", "HSE06": 0.0, "r²SCAN": 0.06}]}, {"quantity": "the classical barrier to capturing a hole, in eV, where the level is in the gap and the curves give one under 2.5", "methods_and_checks": ["DFT, in supercells of 120 to 224 sites, with the screened hybrid HSE06, r²SCAN with 1/ε∞ of exact exchange (DD-r²SCAN), the middle-range hybrid HISS and plain r²SCAN. Each has its own band edges and its own curves, along the line between the two charges' minima. A small v is a vacancy. These missed their lab check: half of 16 in HSE06 were 0.12 to 2.3 eV where the measured activation energy is under 0.09, so a high one doesn't show that the real capture is slow."], "members": [{"member": "Zr_Ga–v_Ga", "note": "It lies on site 1 of Ga's 2 kinds (4 O at a mean 1.84 Å in the crystal) and site 1 of Ga's 2 kinds (4 O at a mean 1.84 Å in the crystal). +1 is never the stable charge. Its own record has further notes. Its +2 is a form that was reached from a neighbouring charge, 0.45 eV (11% of the gap) under the search's, and other members may have such a form uncounted. HSE06's, DD-r²SCAN's, HISS's and r²SCAN's rest on an extended curve.", "HSE06": 0.04, "DD-r²SCAN": 0.0, "HISS": 0.01}, {"member": "N_O–Zr_Ga", "note": "It lies on site 2 of Ga's 2 kinds (6 O at a mean 2.00 Å in the crystal) and site 3 of O's 3 kinds (3 Ga at a mean 1.87 Å in the crystal). Its own record has further notes."}, {"member": "S_O–Zr_Ga", "note": "It lies on site 1 of O's 3 kinds (3 Ga at a mean 1.91 Å in the crystal) and site 2 of Ga's 2 kinds (6 O at a mean 2.00 Å in the crystal). +2 is never the stable charge. Its own record has further notes. r²SCAN's rests on an extended curve.", "HSE06": 0.01, "DD-r²SCAN": 0.05, "HISS": 0.01}, {"member": "Ti_Ga–Zr_Ga", "note": "It lies on site 2 of Ga's 2 kinds (6 O at a mean 2.00 Å in the crystal) and site 2 of Ga's 2 kinds (6 O at a mean 2.00 Å in the crystal). Its own record has further notes."}]}]}